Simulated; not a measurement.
{"formula": "MgRhAg2", "space_group": "P4/mmm", "property": "optical response and colour of a metal", "method": {"name": "r²SCAN", "program": "dft", "known_error": "In our tests on 21 metals, its reflectance near 633 nm missed the measured one by 4 percentage points in the median, but by 19 to 28 in copper, TiN and AuAl₂, and in an earlier test by 38 in VN."}, "notes": ["The spectrum is that of independent particles, without local fields or spin–orbit coupling. The free electrons' damping isn't calculated, but taken as 0.1 eV. The transitions between bands are smeared by 0.1 eV, and their lifetimes, which would smooth peaks and dips, are left out.", "A reflectance is a flat surface's at normal incidence, and the colour is that of its mirror reflection in daylight. They and ε are means over polarisations. The film is free-standing and has that mean ε, and the sunlight is AM1.5G. The sphere is far smaller than the wavelength, and a value for a range is a mean over photon energy. The dip is the lowest clear local minimum from 390 to 750 nm, and its place is only rough.", "r²SCAN puts the filled d bands of Ag too high, so any transitions from them begin too low, in a true metal by some tenths of an eV.", "The lowest plasmon is taken as the first energy at which ε₁ rises through zero with an ε₂ under 2, or under 5 if that zero is sharp."], "structure": {"cell": {"a": 3.901, "c": 4.237}, "sites": [["Mg", "1a", 0, 0, 0], ["Rh", "1c", 0.5, 0.5, 0], ["Ag", "2e", 0, 0.5, 0.5]], "relaxed_in": "r²SCAN", "starting_structure": "a calculated one from the Alexandria database"}, "values": {"unscreened_plasma_energy_of_free_electrons_eV": 5.32, "least_unscreened_plasma_energy_over_polarisations_eV": 4.97, "polarisation_of_plasmon_and_onset": "none, as they are those of the mean ε", "lowest_plasmon_eV": null, "interband_onset_eV": null, "reflectance_percent": {"450 nm": 55, "550 nm": 53, "633 nm": 57, "650 nm": 57}, "permittivity_at_633_nm": {"ε1": -3.6, "ε2": 19}, "dip_in_reflectance": {"wavelength_nm": 410, "reflectance_percent": 52}, "interband_ε2": {"0.5 eV": 25, "0.75 eV": 17, "1 eV": 19, "1.25 eV": 19, "1.5 eV": 22, "2 eV": 18, "3 eV": 12, "5 eV": 4.0}, "plasmonic_quality_−ε1/ε2_at_633_nm": 0.19, "colour_CIELAB": {"L*": 78, "a*": 3, "b*": 0, "C*": 3}, "sunlight_absorbed_by_an_opaque_piece_percent": 40, "daylight_through_a_10_nm_film_percent": 26, "width_of_hyperbolic_range_eV": 0.0, "absorption_of_a_small_sphere_in_water_um2_per_um3": {"400 to 700 nm": 17, "700 to 1350 nm": 6.3}, "mean_interband_ε2_from_800_to_2500_nm": 19}, "ground_state": {"method": "r²SCAN", "program": "dft", "energy_above_hull_meV_per_atom": 97, "magnetic_order": "none"}, "notes_on_the_results": {"notes": ["The free electrons' plasma energy is 5.32 eV (5.5 across c and 5.0 along c). The mean ε₁ first rises through zero at 1.41 eV, but with an ε₂ of 22 that is too damped to count as a plasmon. The mean ε has no plasmon up to 24 eV.", "Up to 8 eV, the mean ε₂ of the transitions between bands has a local peak of 22 at 1.6 eV. It is already over 1 at 0.3 eV, the lowest energy that is looked at, so no onset is given.", "At 633 nm, depending on the polarisation, it reflects 58% across c and 54% along c, a contrast of 4 points.", "The absorption of a small sphere of it in water has no strong, clear peak between 0.5 and 5 eV, but rises to 108 μm² per μm³ by 5 eV. The sphere's plasmon needs ε₁ near −3.5 and a small ε₂.", "From 1.08 eV to 1.90 eV, ε₁ is negative for one polarisation and positive for another, and that is the widest of several such stretches. But to count as hyperbolic it has to be larger in size than ε₂ in both, and no such range is 0.05 eV wide. Within that stretch it comes nearest at 1.18 eV, where ε is −8.6 + 24i across c and 4.8 + 13i along c."]}, "run_times": {"this_property": ["r²SCAN single point with independent-particle optics (4 atoms, 896 k-points, 448-point k-mesh for the optics, 60 bands, k·p interpolation between the k-points): 45 s on 4 vCPUs (Intel Xeon)."]}}